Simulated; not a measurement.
{"formula": "ZnS", "space_group": "P3m1", "property": "Seebeck coefficient against doping and temperature", "of": {"carriers": "electrons"}, "method": {"name": "Boltzmann equation at a constant relaxation time, on r²SCAN's bands with spin–orbit coupling", "program": "The DFT code and BoltzTraP2 26.3.1", "known_error": "In our only tests with gaps over 1 eV in r²SCAN, on three oxides and TiCoSb, whose gaps reach 2.2 eV, it fell short of all 14 measured coefficients, typically by a third. Our checks add no k-points between the lines that a note describes, so a value can occasionally be off by several times what they show, above all where many bands cross near an edge, as in a supercell."}, "notes": ["Each mass is that of one parabolic band with as many electrons and the same conductivity or Seebeck coefficient.", "The values without an axis are for grains of all orientations side by side.", "While one sign of carrier conducts, the coefficient depends on how the relaxation time changes with energy, and not on its length. The second set of values has scattering in proportion to the density of states, which in doped crystals missed measurements by more, nearly always falling short, and sometimes had the wrong sign.", "The highest power factor is sought among the dopings of 10¹⁷ to 10²¹ per cm³ that give the coefficient the carriers' own sign, and leave the Fermi level within 0.5 eV of the gap.", "Doping only moves the Fermi level in the static crystal's bands, which is crude at 10²¹ per cm³. Phonon drag and polarons are left out, and whether the crystal can be so doped or so heated isn't calculated.", "The remaining notes are on the crystal's structure and ground state.", "The gap in r²SCAN is typically 20 to 30% too narrow, by our tests."], "caution": "Some of these results are doubtful; see the notes after them.", "values": {"net_doping_per_cm3": [1e+18, 1e+19, 1e+20, 1e+21], "seebeck_coefficient_microvolt_per_K": {"300 K": [-288, -116, -30, null], "600 K": [-376, -188, -60, null], "900 K": [-430, -237, -88, null]}, "seebeck_coefficient_with_scattering_by_density_of_states_microvolt_per_K": {"300 K": [-242, -81, -12, null], "600 K": [-326, -142, -26, null], "900 K": [-376, -185, -42, null]}, "seebeck_coefficient_by_axis_microvolt_per_K": {"a": {"300 K": [-288, -117, -30, null], "600 K": [-378, -191, -60, null], "900 K": [-433, -241, -88, null]}, "c": {"300 K": [-288, -116, -30, null], "600 K": [-373, -184, -58, null], "900 K": [-423, -230, -86, null]}}, "conductivity_over_relaxation_time_1e18_per_ohm_m_s": {"300 K": [0.14, 1.3, 9.8, null], "600 K": [0.13, 1.2, 9.8, null], "900 K": [0.12, 1.2, 9.6, null]}, "conductivity_over_relaxation_time_by_axis_1e18_per_ohm_m_s": {"a": {"300 K": [0.13, 1.3, 10, null], "600 K": [0.13, 1.2, 10, null], "900 K": [0.12, 1.2, 10, null]}, "c": {"300 K": [0.14, 1.4, 8.5, null], "600 K": [0.13, 1.3, 8.8, null], "900 K": [0.12, 1.2, 8.8, null]}}, "fermi_level_above_the_conduction_band_bottom_eV": {"300 K": [-0.02, 0.07, 0.34, null], "600 K": [-0.1, 0.05, 0.33, null], "900 K": [-0.2, 0.0, 0.32, null]}, "conductivity_mass_in_electron_masses": {"300 K": [0.21, 0.21, 0.29, null], "600 K": [0.22, 0.23, 0.29, null], "900 K": [0.24, 0.24, 0.29, null]}, "seebeck_mass_in_electron_masses": {"300 K": [0.2, 0.2, 0.22, null], "600 K": [0.2, 0.2, 0.22, null], "900 K": [0.2, 0.2, 0.22, null]}, "highest_power_factor_over_relaxation_time_1e10_W_per_m_K2_s": {"300 K": 1.8, "600 K": 4.7, "900 K": 8.0}, "doping_at_that_power_factor_per_cm3": {"300 K": 7e+18, "600 K": 2e+19, "900 K": 4e+19}, "seebeck_coefficient_at_that_power_factor_microvolt_per_K": {"300 K": -136, "600 K": -144, "900 K": -144}, "gap_of_these_bands_eV": 2.72}, "structure": {"cell": {"a": 3.809, "c": 24.933}, "sites": [["Zn", "1a", 0, 0, 0], ["Zn", "1a", 0, 0, 0.2502], ["Zn", "1a", 0, 0, 0.5004], ["Zn", "1b", "1/3", "2/3", 0.125], ["Zn", "1b", "1/3", "2/3", 0.3754], ["Zn", "1b", "1/3", "2/3", 0.7502], ["Zn", "1c", "2/3", "1/3", 0.6252], ["Zn", "1c", "2/3", "1/3", 0.8752], ["S", "1a", 0, 0, 0.0936], ["S", "1a", 0, 0, 0.3439], ["S", "1a", 0, 0, 0.594], ["S", "1b", "1/3", "2/3", 0.2187], ["S", "1b", "1/3", "2/3", 0.4691], ["S", "1b", "1/3", "2/3", 0.8439], ["S", "1c", "2/3", "1/3", 0.7188], ["S", "1c", "2/3", "1/3", 0.9688]], "relaxed_in": "r²SCAN", "starting_structure": "a calculated one from the Materials Project"}, "ground_state": {"method": "r²SCAN", "program": "dft", "energy_above_hull_meV_per_atom": 0, "magnetic_order": "none"}, "notes_on_the_results": {"notes": ["The bands have a gap of 2.72 eV, against a gap of 2.74 eV without spin–orbit coupling.", "The sums count the calculated bands' states within 1.2 eV of the band edges, with BoltzTraP2's limit on the Fermi function's argument (fd._FD_XMAX) set to 60. For the second set, our script finds the mean squared velocity at each energy in bins of 0.005 meV, on up to eight randomly shifted k-meshes.", "BoltzTraP2 interpolated the bands from 247 k-points that symmetry leaves distinct, and misses further points near the edges by about 2 meV. The crystal's lattice planes lie up to 24.9 Å apart, so each k-point near a band edge was put on a line of 16 across the zone, at right angles to those planes. As a check, the sums were repeated with lines of half as many, and with a Fourier series that is smoother from one line to the next, each time with other random shifts. That changes the given tables of Seebeck coefficients and conductivities by 5% or less, with a coefficient's size taken as at least 86 μV/K and at most 500.", "A null Seebeck coefficient at one doping is where the Fermi level would lie over 0.5 eV beyond the gap, which wasn't calculated."]}, "run_times": {"this_property": ["r²SCAN+SOC single point with band energies, 4 runs (16 atoms, 36 k-points): from 17 s (bands at 13 k-points) to 6.5 min (bands at 211 k-points) on 16 vCPUs, summing to 7.8 min.", "BoltzTraP2, band interpolation and Boltzmann transport, 3 runs (16 atoms, 50 bands): from 49 s (131 irreducible k-points) to 2.5 min (247 irreducible k-points) on 4 vCPUs, summing to 5.2 min.", "Together these used 2.4 vCPU-hours."]}}